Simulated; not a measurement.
{"formula": "Mg3ZnO4", "space_group": "P4/mmm", "property": "point defect", "of": {"defect": "Gd on Zn's site"}, "method": {"name": "r²SCAN supercell at one k-point, searched from several starting structures in PBEsol, relaxed in VASP, given its energies by single points in our DFT code, corrected for its size, and set against HSE06's band edges, with the 4f electrons of Gd held in the core, as many as Gd³⁺ has, but only in VASP", "program": "VASP 6.6.1 for the supercells' structures, with our DFT code for their energies, our DFT code for the band edges and the permittivity, and pydefect 0.10.1 for the correction", "known_error": "This sort of defect wasn't checked systematically, but donors' levels deeper than 0.1 eV were 0.4 eV from measured ones on average, and anion vacancies' 0.6 eV; any level at which the 4f shell of Gd gains or loses an electron is missing, and so is any charge that needs one; formation energies were 0.5 eV off for Schottky and Frenkel pairs, nearly all in halides, and a like calculation of neutral oxygen vacancies was 0.8 eV off. All those tests but the oxygen vacancies' had VASP's energies for the supercells, and not our DFT code's. The cells weren't relaxed again in our DFT code, which would usually change the energies only slightly."}, "notes": ["Charges from +1 to −1 were calculated, in a supercell of 96 atoms whose images lie 10.3 Å apart. There, at one mean-value k-point, away from Γ, VASP relaxed eleven defect structures with PBEsol, and then, with r²SCAN, the best at each charge that the defect held. A relaxation stops, often at its first step in the second functional, once it is predicted to gain under 4 meV more in the first or 8 meV in the second, and that gain is counted. One that runs out of steps may have up to 50 meV left. The size correction (after Kumagai and Oba) uses a static permittivity of 11.9 to 12.4 by axis.", "The remaining notes are on the crystal's structure and ground state.", "The gap in r²SCAN is typically 20 to 30% too narrow, by our tests."], "caution": "Some of these results are doubtful; see the notes after them.", "structure": {"cell": {"a": 2.987, "c": 8.439}, "sites": [["Mg", "1a", 0, 0, 0], ["Mg", "2h", 0.5, 0.5, 0.2505], ["Zn", "1b", 0, 0, 0.5], ["O", "1c", 0.5, 0.5, 0], ["O", "1d", 0.5, 0.5, 0.5], ["O", "2g", 0, 0, 0.2476]], "relaxed_in": "r²SCAN", "starting_structure": "a calculated one from the Alexandria database"}, "values": {"host_band_gap_eV": 4.52, "stable_charges": [1, 0], "transition_levels": [{"charges": "+1/0", "above_valence_band_eV": 4.49, "below_conduction_band_eV": 0.03, "kind": "shallow donor"}], "formation_energy_with_fermi_level_at_valence_band_top_eV": {"+1": -0.69, "0": 3.8}, "formation_energy_with_fermi_level_in_mid_gap_eV": 1.57, "growth_for_these_energies": {"favours_the_defect": "most", "chemical_potentials_from_elements_at_0_K_eV": {"Gd": -4.39, "Zn": 0.0}, "in_equilibrium_with": ["the phases into which the crystal would decompose, in its place", "elemental Zn", "solid ZnO from the Materials Project", "solid Gd₂O₃ from the Materials Project"]}}, "ground_state": {"method": "r²SCAN", "program": "our DFT code", "energy_above_hull_meV_per_atom": 24, "magnetic_order": "none"}, "notes_on_the_results": {"notes": ["Aligned by the mean electrostatic potential, HSE06's valence-band top lies 1.00 eV below r²SCAN's, and its conduction-band bottom 0.18 eV above r²SCAN's, whose gap is 3.35 eV with the supercell's settings. Unless it is said below, a deep level stays put while those edges move, so its depth changes by that edge's shift.", "The formation energies and levels are from single points in our DFT code with r²SCAN, at the same k-point, on the structures that VASP relaxed: the perfect cell's and the defect's at charges of +1 and −1. The elements' energies are our DFT code's too, as the chemical potentials are. The structures, the spins, the orbitals that decide which states count and the band masses are VASP's. So are r²SCAN's own gap and band edges above. In our DFT code, Gd's seven 4f electrons are in the valence, with their spins parallel to any others.", "The level (+1/0) is shallow: no deeper state of its electron was found by a search that began in PBEsol, and a hydrogen-like model with a calculated band mass of 0.35 free-electron masses binds it by roughly 0.032 eV.", "At a charge of +1, it has 6 O at 2.21 Å, where Zn had 6 O at 2.12 Å.", "These energies put the crystal 24 meV per atom above its competing phases of other formulas, which is within the functional's error, so it is taken as level with them, which narrows the chemical potentials' range or fixes them.", "In VASP the 4f electrons of Gd are held in the core, so any band edge, level or trapping that they would bring is left out. At a charge of −1 the extra electrons spread widely from each of the search's usual starting structures that settled in PBEsol, whose conduction band lies too low. So four distorted starting structures were relaxed again at a k-point where that band lies 0.56 eV higher. The lowest structure that kept those electrons localised was relaxed in r²SCAN at the usual k-point, and kept them there too.", "With the Fermi level at the valence-band top, the formation energy is 9.53 eV at a charge of −1. By these runs that charge is never stable, and in a larger cell the defect may not keep it.", "O₂ is taken as no richer than at 1000 K and 1 bar, and all else is at 0 K. With the Fermi level less than 0.69 eV above the valence-band top its energy is below zero, so it would form until it had pushed the Fermi level back.", "Only the nearest neighbours are listed, so longer bonds may be left out. HSE06 often makes so wide a gap too narrow, by a few tenths of an eV or, in the widest, by over 2 eV, so levels may lie further from one edge or both than is given, and one just inside the true gap may be missed. The edges' error also passes into the formation energies of charged states, and of those with a shallow or localised carrier.", "Another form of this crystal is 2 meV per atom lower, so this one may be unstable to a distortion that this supercell can't hold."]}, "run_times": {"this_property": ["Our DFT code, r²SCAN single point, 4 runs: from 5 s (8 atoms, 128 k-points) to 2.7 min (96 atoms, 1 k-point, spin-polarised, charged cell) on 4 vCPUs, summing to 6.7 min.", "Our DFT code, HSE06 single point with band energies (8 atoms, 147 k-points, bands at 3 k-points): 23 s on 16 vCPUs (AMD EPYC).", "Our DFT code, r²SCAN single point with band energies (8 atoms, 288 k-points, bands at 4 k-points): 7 s on 4 vCPUs (AMD EPYC).", "Our DFT code, r²SCAN DFPT Γ-point phonons, permittivity and Born charges with their ground state (8 atoms, 128 k-points, further k-points of its own for the field's response): 21 s on 4 vCPUs (AMD EPYC).", "pydefect, finite-size charge corrections, 15 runs: 2 to 3 s each on 4 vCPUs, summing to 39 s.", "Its runs, timed or not, include those on the perfect crystal, and any on an element, but not those behind its hull of competing phases."]}}